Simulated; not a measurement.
{"formula": "Mg2MnTe3", "space_group": "Cc", "property": "magnetic ground state among collinear orders", "method": {"name": "r²SCAN+rVV10", "program": "dft", "known_error": "On insulators without a U in our tests, it told rightly whether a magnet has a net moment or is an antiferromagnet in 124 of 135, missed measured ordered moments by 0.4 μB on average, and gave an order to 9 of 22 that really have none. Its competing phases and elements may have used one too. Put on one zero, their energies agreed within 0.13 meV per atom in nine of ten, but about one magnetic run in fifty ended in another state."}, "notes": ["The moments are spins alone, and a site's is that within a sphere whose radius is about 0.4 of its atom's shortest bond.", "The values with spin–orbit coupling rest on a further run, with no atom moved and the spins started along c. All the others leave it out.", "Without a U, the gap in r²SCAN+rVV10 of a compound with moments on an open d shell can be several times too narrow.", "With spin–orbit coupling a gap in r²SCAN+rVV10 is usually too narrow, so it needn't be nearer the real one than the gap without."], "caution": "Some of these results are doubtful; see the notes after them.", "structure": {"cell": {"a": 7.832, "b": 13.558, "c": 7.817, "beta": 109.44}, "sites": [["Mg", "4a", 0, 0.0835, 0], ["Mg", "4a", -0.0004, 0.2514, 0.4998], ["Mn", "4a", 0.4997, 0.0822, 0.5], ["Te", "4a", 0.1217, 0.4197, 0.3702], ["Te", "4a", 0.1229, 0.2532, 0.8773], ["Te", "4a", 0.13, 0.0839, 0.3776]], "relaxed_in": "r²SCAN+rVV10", "starting_structure": "a calculated one from the Alexandria database"}, "values": {"magnetic_order": "antiferromagnetic", "kind_of_order_is_decided_in_this_method": true, "net_moment_μB_per_formula_unit": 0.0, "site_moments_μB": {"Mn": [4.38, -4.38]}, "with_spin_orbit": {"sizes_of_spin_moments_μB": {"Mn": 4.38}}, "without_it_on_the_same_k_points": {"sizes_of_spin_moments_μB": {"Mn": 4.38}}, "list_of_orders": [{"order": "the ground state's order (spins opposed in all of the Mn–Mn pairs at 4.51 Å and half at 6.41 Å)", "energy_meV_per_magnetic_atom": -29}, {"order": "spins opposed in all of the Mn–Mn pairs at 4.51 Å and none at 6.41 Å", "energy_meV_per_magnetic_atom": -28}, {"order": "spins opposed in all of the Mn–Mn pairs at 4.51 Å and all at 6.41 Å", "energy_meV_per_magnetic_atom": -28}, {"order": "spins opposed in half of the Mn–Mn pairs at 4.51 Å and half at 6.41 Å", "energy_meV_per_magnetic_atom": -15.8}, {"order": "parallel spins", "energy_meV_per_magnetic_atom": 0}]}, "ground_state": {"method": "r²SCAN+rVV10", "program": "dft", "energy_above_hull_meV_per_atom": 16}, "notes_on_the_results": {"notes": ["By their coarse meshes of k-points, the list's energies can be several meV off.", "Spins are opposed in all of the Mn–Mn pairs at 4.50 Å and in half at 6.41 Å. The spins form alternating (112) layers, 2.9 Å apart.", "This is the lowest state found from nine collinear starts. The list's distances and energies, per Mn, are from rougher runs with fewer k-points, on the structure relaxed from parallel spins. With the two compared states relaxed and with the full k-points, this state lies 30 meV per Mn below parallel spins. The list leaves out further states, from −15.2 up.", "The ground state's band edges weren't searched for again with spin–orbit coupling, so its gap with that may be too wide."]}}